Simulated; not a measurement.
{"formula": "NaBaP3O6N3H3", "space_group": "C2/m", "property": "lattice thermal conductivity", "of": {"temperature_K": 600}, "method": {"name": "the phonons' Boltzmann equation with three-phonon, four-phonon and isotope scattering, and wave-like tunnelling between branches, on forces from r²SCAN", "program": "The DFT code, phono3py 4.13 and FourPhonon 1.3, with our own scripts for the force constants", "known_error": "In our tests near 300 K, some in PBEsol, crystals that were too anharmonic for this method or had imaginary modes came out at 0.3 to 4 times the measured value."}, "notes": ["An element's sites are numbered in the order in which the structure lists them.", "Wavevectors q are in the reciprocal axes of the conventional cell.", "The remaining notes are on the crystal's structure and ground state.", "The gap in r²SCAN is typically 20 to 30% too narrow, by our tests."], "caution": "Some of these results are doubtful; see the notes after them.", "structure": {"cell": {"a": 10.831, "b": 10.33, "c": 7.923, "beta": 115.48}, "sites": [["Na", "4g", 0, 0.1787, 0], ["Ba", "4i", 0.4311, 0, 0.1933], ["P", "4i", 0.1994, 0, 0.4152], ["P", "8j", 0.2061, 0.1427, 0.7409], ["O", "4i", 0.1084, 0, 0.208], ["O", "4i", 0.3512, 0, 0.4741], ["O", "8j", 0.1176, 0.2436, 0.7701], ["O", "8j", 0.1403, 0.3492, 0.1584], ["N", "4i", 0.166, 0, 0.8108], ["N", "8j", 0.1595, 0.1284, 0.5111], ["H", "4i", 0.0669, 0, 0.7951], ["H", "8j", 0.0787, 0.1831, 0.4251]], "relaxed_in": "r²SCAN", "starting_structure": "a measured one from the Crystallography Open Database"}, "values": {"conductivity_W_per_m_K": null}, "ground_state": {"method": "r²SCAN", "program": "dft", "energy_above_hull_meV_per_atom": 0, "magnetic_order": "none"}, "notes_on_the_results": {"notes": ["The conductivity isn't settled, since at 600 K the calculated widths of its phonons are on average 71.8% of their frequencies, counting none as over 100%, and we trust this perturbation theory only up to 8%. Without four-phonon scattering, whose calculated rates are unsure once they are so high, the mean width would be 20.9%. The fitted force constants give no imaginary phonon.", "The solution itself came to 1.01 W/(m K), as a mean over directions. That and the figures below may be far off, and count as no values. In our tests, crystals that were too anharmonic mostly came out at 0.4 to 0.9 times their measured conductivities, but CuI at 4 times. The force constants were fitted to the forces in 70 randomly displaced supercells, with Born charges found by perturbation theory with r²SCAN.", "By direction, the solution came to 1.20 W/(m K) along a, 0.91 along b and 0.77 along c, and its principal values are 0.76, 0.91 and 1.36. The lowest lies 6° from c.", "The heat capacity is 2.77 MJ/(m³ K). In displacements as large as classical thermal motion's, the cubic forces are 20% of the harmonic ones. The strongest bonds set that figure, which says little of a loosely held atom. Over all the modes, most of which carry little heat, the phonons' widths are on average 71.8% of their frequencies, and would be 20.9% without four-phonon scattering. Four-phonon collisions make 75% of the scattering of those that carry the heat.", "Half of the heat is carried by phonons below 57 cm⁻¹, and nine tenths below 1063, in a spectrum that reaches 3449 and whose widest gap runs from 1358 to 3289. Half is carried by free paths of over 0.43 nm, in modes that hold 0.48% of the heat capacity. Half is carried by phonons that are faster than 2.6 km/s, and half by those that live longer than 0.20 ps. These medians follow whichever modes still carry the heat, so more scattering can raise them.", "By frequency, in steps of 200 cm⁻¹ from zero, the shares of the heat are 78, 2, 0, 0, 6, 5 and 8%. By branch, counted from the lowest at each wavevector, the first 6 carry 10, 30, 9, 13, 2 and 1%, and the other 96 together 36%.", "These are the 8 modes with the largest shares of the heat on this mesh of 150 wavevectors, each with its number of equivalent wavevectors, its frequency, speed and lifetime, and their joint share: branch 2 at q = (1/3, 0, −1/5), ×2, 36 cm⁻¹, 3.0 km/s, 1.1 ps, 6.9%; branch 2 at q = (0, 1/5, 1/5), ×4, 36 cm⁻¹, 3.1 km/s, 0.56 ps, 5.1%; branch 2 at q = (1/3, 1/5, −1/5), ×4, 38 cm⁻¹, 2.8 km/s, 0.58 ps, 4.8%; branch 4 at q = (0, 2/5, 0), ×2, 67 cm⁻¹, 4.2 km/s, 0.54 ps, 3.5%; branch 2 at q = (0, 0, 1/5), ×2, 28 cm⁻¹, 3.0 km/s, 0.53 ps, 2.9%; branch 3 at q = (0, 1/5, 0), ×2, 36 cm⁻¹, 5.3 km/s, 0.24 ps, 2.5%; branch 4 at q = (1/3, 0, 0), ×2, 59 cm⁻¹, 4.3 km/s, 0.20 ps, 2.5%; branch 4 at q = (0, 0, 1/5), ×2, 47 cm⁻¹, 4.2 km/s, 0.23 ps, 2.4%. The modes nearest Γ also stand for the longer waves that the mesh misses, so their shares, and those of the lowest frequencies, depend on the mesh. The four-phonon rates are sampled at random, so the lifetime and share of a mode that is scattered mostly that way can be far off.", "It would be 23% higher without four-phonon scattering, the same with one isotope of each element, and the same by relaxation times. Tunnelling between modes gives 96% of it, or 0.97 W/(m K), which is left out of the shares of the heat above. In grains of 100 nm, whose walls scatter every phonon, it is 1.01 W/(m K), or 100% as much. That includes 0.97 W/(m K) of tunnelling, which was calculated again with the walls' scattering added to the modes' widths. Of the heat in those grains, tunnelling aside, half is carried below 57 cm⁻¹ and nine tenths below 1063, and the lowest three branches carry 48%. With tunnelling, the conductivity within such a grain is 1.20 W/(m K) along a, 0.91 along b and 0.77 along c. Tunnelling isn't calculated again for the mean values without four-phonon scattering and with one isotope of each element, but is held at 0.97 W/(m K).", "By the fitted force constants, the lowest optical mode at Γ is 40 cm⁻¹, with 40% of its kinetic energy on O (21% on O3 and 13% on O2), 32% on Na and 17% on P; and the lowest mode of the waves that double the cell, at q = (0, 0, 1/2), is 39 cm⁻¹, with 41% of its kinetic energy on O (23% on O3), 26% on Ba and 20% on P (16% on P2). Under 40 cm⁻¹ the fit can be off by tens of cm⁻¹, and can hide a weak instability. A mode can be low because its atoms are heavy, so these shares needn't show which atom is held most loosely.", "At 600 K its phonons are strongly damped. Heat then also shifts their frequencies, which is left out, and can change the value by a third or more. The widths and the four-phonon share may be too high, and the conductivity too low, since the crystal has stiff bonds, with phonons up to 3449 cm⁻¹, and where such bonds swing, as in a molecular ion, this method can overstate four-phonon scattering. Hydrogen's zero-point motion is large, and its effect on the force constants is left out. In our test, r²SCAN gave LiH 1.5 times its measured conductivity, and NaH 3 times a pressed pellet's.", "A separate calculation of its harmonic spectrum, by frozen waves, found no imaginary mode at its own wavevectors."]}, "run_times": {"this_property": ["Drawing of randomly displaced supercells: 3 s on 4 vCPUs (AMD EPYC).", "r²SCAN single point, 74 runs: from 7 s (102 atoms, 2 k-points) to 27 s (170 atoms, 4 k-points) on 16 vCPUs (AMD EPYC), summing to 18 min.", "r²SCAN DFPT permittivity and Born charges with their ground state (34 atoms, 3×3×3 k-mesh, further k-points of its own for the field's response): 24 s on 16 vCPUs (AMD EPYC).", "phono3py and FourPhonon, phonon Boltzmann transport with three-phonon scattering and randomly sampled four-phonon processes, after a fit of force constants to given forces (34 atoms, 150 three-phonon q-points): 10 min on 16 vCPUs (Intel Xeon).", "Together these used 7.6 vCPU-hours."]}}